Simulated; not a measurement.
{"formula": "C16H12N2O5Zn", "space_group": "P2_1", "property": "electric field gradients and quadrupole couplings", "method": {"name": "r²SCAN+rVV10", "program": "dft", "known_error": "In our tests on 74 crystals, 83 quadrupole couplings of various elements lay typically 10% from the measured ones, and within 25% four times in five, though small ones can be far off."}, "notes": ["The gradients are for atoms at rest. Vzz is the tensor's principal value of largest size. A coupling is the size of eQVzz/h, for the isotope's tabulated quadrupole moment Q (Stone, IAEA, INDC(NDS)-0833, 2021). A site's number counts its element's sites in the structure's order.", "Our tests had no ²H, and no ¹⁴N in a molecule. Where water or a CH₃, NH₃ or NH₄ group turns, a measured coupling is an average, and can be far smaller.", "The remaining notes are on the crystal's structure and ground state.", "The gap in r²SCAN+rVV10 is typically 20 to 30% too narrow, by our tests."], "caution": "Some of these results are doubtful; see the notes after them.", "structure": {"cell": {"a": 10.053, "b": 6.975, "c": 9.998, "beta": 93.51}, "sites": [["N", "2a", 0.1088, -0.0054, 0.1508], ["N", "2a", 0.3464, 0.9826, 0.0421], ["H", "2a", -0.0928, -0.004, 0.7295], ["H", "2a", 0.0001, 0.5011, 0.6841], ["H", "2a", 0.1291, 0.3199, 0.5822], ["H", "2a", 0.189, 0.6582, 0.5739], ["H", "2a", 0.2224, 0.497, 0.0681], ["H", "2a", 0.2212, 0.4981, 0.8152], ["H", "2a", 0.1269, 0.9838, 0.6271], ["H", "2a", 0.422, 0.4619, 0.1863], ["H", "2a", 0.4504, 0.4727, 0.9369], ["H", "2a", 0.3771, 0.9687, 0.6577], ["H", "2a", 0.5047, 0.8464, 0.3613], ["H", "2a", 0.476, 0.5623, 0.6143], ["Zn", "2a", 0.3056, 0.9843, 0.2456], ["C", "2a", 0.0067, 0.4975, 0.7927], ["C", "2a", -0.0087, -0.0073, 0.9324], ["C", "2a", -0.0004, -0.0098, 0.7906], ["C", "2a", 0.1305, 0.4956, 0.0051], ["C", "2a", 0.1296, 0.497, 0.8673], ["C", "2a", 0.1092, -0.0087, 0.0162], ["C", "2a", 0.1938, 0.3723, 0.5074], ["C", "2a", 0.2275, 0.5569, 0.5028], ["C", "2a", 0.1198, 0.9837, 0.7351], ["C", "2a", 0.2412, 0.2252, 0.4154], ["C", "2a", 0.236, 0.9853, 0.958], ["C", "2a", 0.3226, 0.6464, 0.4116], ["C", "2a", 0.2412, 0.9806, 0.8172], ["C", "2a", 0.3681, 0.9723, 0.7653], ["C", "2a", 0.52, 0.4696, 0.1477], ["C", "2a", 0.4648, 0.9751, -0.0095], ["O", "2a", 0.2191, 0.0509, 0.4405], ["O", "2a", 0.2772, 0.704, 0.2982], ["O", "2a", 0.2994, 0.2743, 0.3116], ["O", "2a", 0.44, 0.6695, 0.4596], ["O", "2a", 0.5058, 0.9693, 0.3121]], "relaxed_in": "r²SCAN+rVV10", "starting_structure": "a measured one from the Crystallography Open Database"}, "values": {"sites": {"N1": {"Vzz_1e21_V_per_m2": -7.39, "asymmetry": 0.13, "Vzz_axis": "at 58° to its shortest bond (to C)", "isotope": "14N", "quadrupole_coupling_size_MHz": 3.65, "highest_NQR_line_MHz": 2.86}, "N2": {"Vzz_1e21_V_per_m2": -6.84, "asymmetry": 0.09, "Vzz_axis": "at 57° to its shortest bond (to C)", "isotope": "14N", "quadrupole_coupling_size_MHz": 3.38, "highest_NQR_line_MHz": 2.61}, "H1": {"Vzz_1e21_V_per_m2": 2.8, "asymmetry": 0.07, "isotope": "2H", "quadrupole_coupling_size_MHz": 0.194, "highest_NQR_line_MHz": 0.148}, "H2": {"Vzz_1e21_V_per_m2": 2.78, "asymmetry": 0.06, "isotope": "2H", "quadrupole_coupling_size_MHz": 0.192, "highest_NQR_line_MHz": 0.147}, "H3": {"Vzz_1e21_V_per_m2": 2.88, "asymmetry": 0.08, "isotope": "2H", "quadrupole_coupling_size_MHz": 0.199, "highest_NQR_line_MHz": 0.153}, "H4": {"Vzz_1e21_V_per_m2": 2.82, "asymmetry": 0.05, "isotope": "2H", "quadrupole_coupling_size_MHz": 0.195, "highest_NQR_line_MHz": 0.148}, "H5": {"Vzz_1e21_V_per_m2": 2.81, "asymmetry": 0.05, "isotope": "2H", "quadrupole_coupling_size_MHz": 0.194, "highest_NQR_line_MHz": 0.148}, "H6": {"Vzz_1e21_V_per_m2": 2.81, "asymmetry": 0.07, "isotope": "2H", "quadrupole_coupling_size_MHz": 0.194, "highest_NQR_line_MHz": 0.149}, "H7": {"Vzz_1e21_V_per_m2": 2.64, "asymmetry": 0.05, "isotope": "2H", "quadrupole_coupling_size_MHz": 0.182, "highest_NQR_line_MHz": 0.139}, "H8": {"Vzz_1e21_V_per_m2": 2.76, "asymmetry": 0.08, "isotope": "2H", "quadrupole_coupling_size_MHz": 0.191, "highest_NQR_line_MHz": 0.147}, "H9": {"Vzz_1e21_V_per_m2": 2.79, "asymmetry": 0.06, "isotope": "2H", "quadrupole_coupling_size_MHz": 0.193, "highest_NQR_line_MHz": 0.148}, "H10": {"Vzz_1e21_V_per_m2": 2.74, "asymmetry": 0.03, "isotope": "2H", "quadrupole_coupling_size_MHz": 0.189, "highest_NQR_line_MHz": 0.143}, "H11": {"Vzz_1e21_V_per_m2": 3.11, "asymmetry": 0.11, "isotope": "2H", "quadrupole_coupling_size_MHz": 0.215, "highest_NQR_line_MHz": 0.167}, "H12": {"Vzz_1e21_V_per_m2": 3.1, "asymmetry": 0.09, "isotope": "2H", "quadrupole_coupling_size_MHz": 0.214, "highest_NQR_line_MHz": 0.165}, "Zn": {"Vzz_1e21_V_per_m2": 1.86, "asymmetry": 1.0, "isotope": "67Zn", "quadrupole_coupling_size_MHz": 5.49, "highest_NQR_line_MHz": 1.45}, "C1": {"Vzz_1e21_V_per_m2": 3.31, "asymmetry": 0.64}, "C2": {"Vzz_1e21_V_per_m2": 2.93, "asymmetry": 0.11}, "C3": {"Vzz_1e21_V_per_m2": 3.42, "asymmetry": 0.4}, "C4": {"Vzz_1e21_V_per_m2": 3.87, "asymmetry": 0.13}, "C5": {"Vzz_1e21_V_per_m2": 2.9, "asymmetry": 0.13}, "C6": {"Vzz_1e21_V_per_m2": 2.3, "asymmetry": 0.89}, "C7": {"Vzz_1e21_V_per_m2": 2.2, "asymmetry": 0.53}, "C8": {"Vzz_1e21_V_per_m2": 3.45, "asymmetry": 0.39}, "C9": {"Vzz_1e21_V_per_m2": 3.13, "asymmetry": 0.43}, "C10": {"Vzz_1e21_V_per_m2": 3.66, "asymmetry": 0.31}, "C11": {"Vzz_1e21_V_per_m2": -2.19, "asymmetry": 0.99}, "C12": {"Vzz_1e21_V_per_m2": 3.83, "asymmetry": 0.23}, "C13": {"Vzz_1e21_V_per_m2": 3.0, "asymmetry": 0.15}, "C14": {"Vzz_1e21_V_per_m2": 4.15, "asymmetry": 0.15}, "C15": {"Vzz_1e21_V_per_m2": 3.42, "asymmetry": 0.24}, "C16": {"Vzz_1e21_V_per_m2": 3.21, "asymmetry": 0.72}, "O1": {"Vzz_1e21_V_per_m2": -11.4, "asymmetry": 0.59, "isotope": "17O", "quadrupole_coupling_size_MHz": 7.06, "highest_NQR_line_MHz": 2.0}, "O2": {"Vzz_1e21_V_per_m2": -12.2, "asymmetry": 0.73, "isotope": "17O", "quadrupole_coupling_size_MHz": 7.53, "highest_NQR_line_MHz": 2.08}, "O3": {"Vzz_1e21_V_per_m2": -9.99, "asymmetry": 0.89, "isotope": "17O", "quadrupole_coupling_size_MHz": 6.18, "highest_NQR_line_MHz": 1.66}, "O4": {"Vzz_1e21_V_per_m2": -10.9, "asymmetry": 0.64, "isotope": "17O", "quadrupole_coupling_size_MHz": 6.73, "highest_NQR_line_MHz": 1.89}, "O5": {"Vzz_1e21_V_per_m2": -11.0, "asymmetry": 0.83, "isotope": "17O", "quadrupole_coupling_size_MHz": 6.78, "highest_NQR_line_MHz": 1.84}}}, "ground_state": {"method": "r²SCAN+rVV10", "program": "dft", "energy_above_hull_meV_per_atom": 189, "magnetic_order": "none"}, "notes_on_the_results": {"notes": ["By Löwdin's projections, N1's p orbital along the axis of Vzz holds 1.59 electrons, and the two across it 1.19 each on average; N2's p orbital along the axis of Vzz holds 1.59 electrons, and the two across it 1.20 each on average. These counts move charge from anions to cations, so they compare only between sites with like neighbours, and to about 0.03 electron. In our tests such counts followed large changes of a gradient, but not always those of about 10%.", "Where the asymmetry is near 1, Vzz's sign and axis say little.", "The remaining notes are on the crystal's structure and ground state.", "The crystal's relaxation moved far from the starting structure.", "Its volume ends 7% smaller than in the measured structure from which it began. The calculation leaves out thermal and zero-point expansion."]}, "run_times": {"this_property": ["r²SCAN+rVV10 single point with electric field gradients (72 atoms, 54 k-points): 39 s on 16 vCPUs (AMD EPYC).", "r²SCAN+rVV10 single point (72 atoms, 54 k-points): 63 s on 16 vCPUs (AMD EPYC).", "Together these used 27 vCPU-minutes."]}}